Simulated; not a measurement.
{"material": "amorphous Nb₀.₈Si₀.₂O₂.₄ on GaP", "family": "amorphous insulators on silicon, germanium and other cubic channels", "design": {"channel": "GaP", "host": "Nb", "guest": "Si", "share": 0.2, "nitrogen": 0}, "what": "one cell of amorphous Nb₀.₈Si₀.₂O₂.₄", "formula": "Nb24O72Si6", "method": "Quenched from the melt with the learned potential PET-MAD, which also gave the vibrations, and relaxed with its cell in r²SCAN (our DFT code). The gap with vibrations is from one snapshot, so its difference from the gap at rest is noisy. A gap is at Γ. It passes over one filled level for every 20 anions, and up to as many empty ones that are spread over fewer than ten atoms. The number of empty levels that are passed over is 0 in r²SCAN, 0 in HSE06, and in dielectric-dependent PBE0 0 at rest and 1 in the snapshot. So those four gaps may not all end on the same level. With no empty level passed over in each, and the same filled ones, the gaps would be 3.55, 4.59, 5.62 and 5.02 eV. Our DFT code is version 0.2.0, and VASP is version 6.6.1, in our patched build r10. PET-MAD gives forces in two ways, as the gradient of its energy and by a quicker direct prediction, which needn't agree with it. This cell was quenched with the gradient, and the glasses in the method's own check against measurements with the direct forces. The optical permittivity is from r²SCAN in VASP.", "check_against_measurements": {"summary": "This method failed its check, against internal photoemission from one group on 12 channels and photoemission from seven groups on silicon. Between channels, a change in the insulator's conduction edge over the channel's valence edge was 0.68 eV off (root mean square), where 0.5 was allowed and predicting no change gives 0.70. A change of insulator was 0.69 eV off for electrons, against 0.64, and 0.87 for holes, against 0.92. Without silica, both were about twice as far off as predicting no change. Against internal photoemission, the conduction edges of insulators other than silica lay 0.5 eV too low on silicon, on average, and 0.5 eV too high on germanium. Barriers for holes were 0.7 eV too high on average, and Al₂O₃'s and HfO₂'s on silicon 0.9 to 2.3 eV too high. Nine of the alloy channels weren't compared, SiGe among them. The channel's gap, which the barrier for electrons subtracts, is unchecked, as are the density, the permittivity and the bonds.", "properties": {}}, "caveats": ["By our own rule, a cell is partly crystallised if its cations' strongest Bragg peak is over half a perfect crystal's. Glassy ones have 0.15 to 0.4 of it, and some lie between.", "The hybrid's gaps of these glasses can miss those of real films by about 2 eV either way. Silica's is 9.9 eV against a measured 8.9 (Afanas'ev and Stesmans, 2000)."], "quench_ps": 13.8, "partly_crystallised": false, "density_g_cm3": 3.408, "optical_permittivity_zz": 3.575, "gap_ev": {"r2scan": 3.553, "hse06": 4.586, "dielectric_dependent_pbe0": 5.622, "dielectric_dependent_pbe0_with_vibrations": 5.205}, "cations": {"Nb": {"anions_around": 5.375, "median_bond_angstrom": 1.939}, "Si": {"anions_around": 4.0, "median_bond_angstrom": 1.626}}, "largest_force_left_ev_angstrom": 0.052, "structure_from_learned_potential": {"lattice_angstrom": [[12.059, 0.0, 0.0], [0.0, 12.059, 0.0], [0.0, 0.0, 12.059]], "sites_fractional": [["O", 0.7232, 0.3216, 0.4], ["Nb", 0.5086, 0.0652, 0.4211], ["Nb", 0.4922, 0.118, 0.1558], ["O", 0.7644, 0.8148, 0.5465], ["Nb", 0.7981, 0.0261, 0.1809], ["O", 0.2998, 0.5838, 0.3857], ["O", 0.3628, 0.7841, 0.674], ["Nb", 0.8672, 0.4904, 0.4695], ["O", 0.1231, 0.4691, 0.3111], ["O", 0.747, 0.3936, 0.7951], ["Nb", 0.2899, 0.3091, 0.126], ["O", 0.6838, 0.6344, 0.2481], ["O", 0.9976, 0.046, 0.9299], ["O", 0.1427, 0.2843, 0.1671], ["O", 0.2816, 0.8011, 0.4323], ["Nb", 0.2683, 0.425, 0.3886], ["O", 0.4486, 0.5454, 0.832], ["O", 0.5376, 0.4811, 0.026], ["Nb", 0.986, 0.6562, 0.9915], ["O", 0.222, 0.8429, 0.0491], ["O", 0.9879, 0.5786, 0.4595], ["Nb", 0.862, 0.2077, 0.4186], ["O", 0.3771, 0.5593, 0.6324], ["O", 0.0908, 0.0664, 0.157], ["O", 0.0091, 0.1765, 0.3544], ["O", 0.4342, 0.0992, 0.708], ["O", 0.842, 0.696, 0.0586], ["O", 0.0026, 0.4131, 0.7693], ["O", 0.1176, 0.6999, 0.3324], ["O", 0.4391, 0.0667, 0.0167], ["Nb", 0.135, 0.4063, 0.8803], ["O", 0.556, 0.4916, 0.3438], ["Si", 0.5756, 0.3566, 0.0515], ["O", 0.5737, 0.7141, 0.415], ["O", 0.6368, 0.2949, 0.9506], ["O", 0.7094, 0.8838, 0.1723], ["O", 0.8861, 0.4799, 0.3064], ["Si", 0.2513, 0.7003, 0.3465], ["O", 0.5376, 0.9098, 0.6385], ["Nb", 0.717, 0.7346, 0.1351], ["O", 0.3084, 0.7367, 0.2307], ["O", 0.6129, 0.9589, 0.4361], ["O", 0.9104, 0.3435, 0.4977], ["O", 0.3613, 0.9319, 0.8301], ["O", 0.0639, 0.859, 0.1932], ["Si", 0.3202, 0.7664, 0.1036], ["Nb", 0.9857, 0.8392, 0.3217], ["O", 0.1009, 0.5486, 0.9251], ["O", 0.0293, 0.7956, 0.969], ["Nb", 0.9285, 0.176, 0.9556], ["Nb", 0.8714, 0.4862, 0.7669], ["O", 0.2086, 0.0389, 0.3578], ["Nb", 0.3921, 0.9507, 0.6735], ["O", 0.4703, 0.2801, 0.0906], ["O", 0.6544, 0.3573, 0.1643], ["Nb", 0.1444, 0.1681, 0.2825], ["O", 0.8579, 0.1621, 0.0879], ["O", 0.5238, 0.2126, 0.3136], ["Si", 0.6993, 0.2735, 0.8337], ["O", 0.7256, 0.5621, 0.4529], ["O", 0.2234, 0.2675, 0.3708], ["O", 0.849, 0.5387, 0.6294], ["O", 0.838, 0.1187, 0.5252], ["O", 0.3465, 0.6508, 0.036], ["Si", 0.5105, 0.2021, 0.6657], ["Nb", 0.3277, 0.4173, 0.6258], ["O", 0.3932, 0.3877, 0.476], ["O", 0.1996, 0.4264, 0.5348], ["Nb", 0.4579, 0.6735, 0.7185], ["O", 0.543, 0.1734, 0.537], ["Nb", 0.6068, 0.346, 0.3123], ["Nb", 0.3344, 0.9582, 0.9769], ["O", 0.3174, 0.1646, 0.179], ["Nb", 0.4815, 0.6193, 0.9626], ["Nb", 0.0696, 0.9526, 0.0579], ["Nb", 0.2131, 0.9349, 0.472], ["O", 0.3339, 0.4096, 0.2313], ["O", 0.607, 0.6954, 0.0377], ["O", 0.0275, 0.5999, 0.131], ["O", 0.2521, 0.3649, 0.9812], ["Nb", 0.6244, 0.8158, 0.531], ["O", 0.4189, 0.8518, 0.0706], ["O", 0.3911, 0.002, 0.4949], ["Si", 0.6319, 0.6029, 0.3687], ["O", 0.904, 0.9571, 0.0897], ["O", 0.5853, 0.6916, 0.6398], ["O", 0.881, 0.95, 0.3029], ["O", 0.2292, 0.4011, 0.7583], ["Nb", 0.0133, 0.57, 0.2902], ["O", 0.0347, 0.2924, 0.9428], ["O", 0.8085, 0.1967, 0.8551], ["O", 0.496, 0.7397, 0.8598], ["O", 0.4625, 0.0192, 0.2711], ["O", 0.6397, 0.0884, 0.1353], ["O", 0.2359, 0.9663, 0.6223], ["O", 0.786, 0.1379, 0.2934], ["O", 0.9041, 0.7148, 0.2966], ["O", 0.6203, 0.218, 0.7422], ["O", 0.0671, 0.888, 0.4571], ["O", 0.4353, 0.3122, 0.6789], ["O", 0.1991, 0.0279, 0.9766], ["O", 0.8905, 0.5992, 0.8698]]}, "structure_after_r2scan": {"lattice_angstrom": [[11.817, 0.302, -0.165], [0.302, 11.811, -0.404], [-0.165, -0.404, 12.418]], "sites_fractional": [["O", 0.7508, 0.3454, 0.4187], ["Nb", 0.5134, 0.0673, 0.4221], ["Nb", 0.4906, 0.1053, 0.1563], ["O", 0.7365, 0.7927, 0.5682], ["Nb", 0.8018, 0.0427, 0.1688], ["O", 0.2856, 0.5912, 0.4108], ["O", 0.3375, 0.8085, 0.6942], ["Nb", 0.8687, 0.4951, 0.4686], ["O", 0.1183, 0.4755, 0.3176], ["O", 0.7402, 0.3939, 0.7977], ["Nb", 0.3012, 0.3229, 0.1261], ["O", 0.6645, 0.6465, 0.2505], ["O", 0.9966, 0.0281, 0.9267], ["O", 0.1531, 0.2916, 0.1546], ["O", 0.2779, 0.8145, 0.4382], ["Nb", 0.2651, 0.428, 0.3957], ["O", 0.5008, 0.5813, 0.8459], ["O", 0.5286, 0.4824, 0.0414], ["Nb", 0.9887, 0.6408, 0.9959], ["O", 0.2317, 0.8304, 0.074], ["O", 0.9708, 0.6004, 0.4499], ["Nb", 0.8866, 0.2228, 0.4046], ["O", 0.3281, 0.5698, 0.6766], ["O", 0.1186, 0.0636, 0.1252], ["O", 0.0172, 0.1801, 0.3123], ["O", 0.4209, 0.1277, 0.6965], ["O", 0.8472, 0.689, 0.0619], ["O", 0.9948, 0.3896, 0.7762], ["O", 0.106, 0.714, 0.3352], ["O", 0.4317, 0.0129, 0.0444], ["Nb", 0.1431, 0.3821, 0.8786], ["O", 0.5758, 0.4688, 0.3298], ["Si", 0.577, 0.3539, 0.0554], ["O", 0.5447, 0.6948, 0.423], ["O", 0.63, 0.2974, 0.9454], ["O", 0.717, 0.8897, 0.1744], ["O", 0.8832, 0.4807, 0.2973], ["Si", 0.2423, 0.705, 0.3581], ["O", 0.5105, 0.9187, 0.6337], ["Nb", 0.7289, 0.7367, 0.1507], ["O", 0.3071, 0.7179, 0.2476], ["O", 0.6026, 0.9415, 0.4462], ["O", 0.9543, 0.3534, 0.4759], ["O", 0.3886, 0.97, 0.8395], ["O", 0.0587, 0.8677, 0.1896], ["Si", 0.3187, 0.7351, 0.1234], ["Nb", 0.9825, 0.8549, 0.3104], ["O", 0.1024, 0.5291, 0.9241], ["O", 0.0389, 0.7772, 0.9728], ["Nb", 0.9363, 0.1697, 0.9556], ["Nb", 0.8667, 0.476, 0.7647], ["O", 0.2122, 0.0359, 0.3321], ["Nb", 0.3756, 0.9749, 0.6907], ["O", 0.4755, 0.2737, 0.0909], ["O", 0.6704, 0.35, 0.1543], ["Nb", 0.1612, 0.1691, 0.2589], ["O", 0.8709, 0.1719, 0.0866], ["O", 0.5422, 0.2114, 0.3164], ["Si", 0.6982, 0.2741, 0.8354], ["O", 0.7284, 0.5754, 0.4435], ["O", 0.232, 0.2688, 0.3614], ["O", 0.8508, 0.5197, 0.626], ["O", 0.8748, 0.1305, 0.5028], ["O", 0.335, 0.6152, 0.0513], ["Si", 0.5138, 0.2136, 0.6622], ["Nb", 0.3138, 0.4191, 0.6313], ["O", 0.3903, 0.4052, 0.4907], ["O", 0.1882, 0.4215, 0.5347], ["Nb", 0.4232, 0.6843, 0.7369], ["O", 0.5515, 0.1774, 0.5391], ["Nb", 0.6496, 0.3198, 0.3015], ["Nb", 0.3461, 0.8996, 0.968], ["O", 0.3306, 0.1727, 0.1816], ["Nb", 0.4859, 0.6307, 0.9898], ["Nb", 0.0778, 0.9367, 0.0444], ["Nb", 0.2133, 0.9602, 0.4619], ["O", 0.3299, 0.4228, 0.2401], ["O", 0.6244, 0.6959, 0.0353], ["O", 0.0325, 0.5889, 0.1325], ["O", 0.2662, 0.361, 0.9796], ["Nb", 0.596, 0.8034, 0.5382], ["O", 0.434, 0.7915, 0.0859], ["O", 0.3795, 0.0312, 0.4708], ["Si", 0.6233, 0.5952, 0.3612], ["O", 0.902, 0.9586, 0.0818], ["O", 0.544, 0.7001, 0.6539], ["O", 0.8797, 0.9816, 0.2944], ["O", 0.2268, 0.368, 0.7529], ["Nb", 0.001, 0.574, 0.2865], ["O", 0.0528, 0.2721, 0.9411], ["O", 0.8137, 0.1971, 0.8589], ["O", 0.3986, 0.7576, 0.8898], ["O", 0.4834, 0.0132, 0.2681], ["O", 0.6461, 0.0909, 0.121], ["O", 0.2304, 0.9983, 0.6113], ["O", 0.7746, 0.1836, 0.2804], ["O", 0.887, 0.7337, 0.276], ["O", 0.6243, 0.2106, 0.7423], ["O", 0.0632, 0.9196, 0.4404], ["O", 0.4488, 0.3371, 0.6779], ["O", 0.1993, 0.9566, 0.9379], ["O", 0.8902, 0.5908, 0.8701]]}, "run_times": ["r²SCAN and HSE06 on the channel's crystal in our DFT code (8 atoms): 15 s on 16 vCPUs (AMD EPYC).", "melt and quench of the insulator on the channel with PET-MAD, 10 runs (219 atoms): 562 to 2,182 s each on 16 vCPUs (AMD EPYC, Intel Xeon).", "r²SCAN relaxation of the stack in our DFT code, 10 runs (219 atoms): 243 to 984 s each on 16 vCPUs (AMD EPYC, Intel Xeon).", "melt, quench and vibrations of the glass with PET-MAD, on its energy's gradient, 6 runs (102 atoms): 3,851 to 4,042 s each on 4 vCPUs (AMD EPYC).", "r²SCAN relaxation of the glass in our DFT code, 6 runs (102 atoms): 176 to 1,251 s each on 16 vCPUs (AMD EPYC, Intel Xeon).", "levels of the glass in our DFT code, once with HSE06 and twice with dielectric-dependent PBE0, 6 runs (102 atoms): 224 to 452 s each on 16 vCPUs (AMD EPYC, Intel Xeon)."]}